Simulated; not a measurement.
{"material": "amorphous SiO₂/largely crystalline HfO₂ with an oxide layer of 75% Al and 25% Eu", "family": "dipole layers between amorphous silica and largely crystalline hafnia", "design": {"dopant": "Eu", "codopant": "Al", "share": 75}, "added_cations_1e14_per_cm2": {"Al": 5.44, "Eu": 1.81}, "method": "Learned potentials made this structure. NEP89 quenched the two films, and PET-MAD relaxed them, and then, with every mass set to 25 u, melted the middle of the stack at 5000 K, held it at 3200 K for 4.5 ps, cooled it to 1400 K in 9 ps and then to 100 K, and relaxed it. r²SCAN in VASP at 420 eV (PAW, Γ point, dipole correction) then relaxed it for up to 12 steps, towards 0.12 eV/Å. Atoms tagged 0 stayed where the potentials put them, and those tagged 2 moved as one body. A threshold shift is the vacuum step of a blank, which is the same stack with a layer of HfO₂, less this stack's. The learned potential is poor for open 4f shells, so it melted Y in place of Eu, and only the DFT relaxation tells the two apart. There Eu is trivalent, with its 4f electrons held in the core, so their levels are left out of the gap. Our DFT code has no PAW file of Eu, Gd or Yb with 4f in the core, so VASP calculated these cells. The undoped ones are our DFT code's.", "check_against_measurements": "This method missed its check: for six elements, differences between mean shifts were 0.32 V off, where 0.25 was allowed and predicting no change gives 0.44. That supports a large change's direction, and not its size. The other quantities are unchecked. Measured with Al alone, in other stacks: +40 mV for each 10¹⁴/cm² (Suarez-Segovia et al., IEEE Electron Device Letters), and +0.12 V for 0.56 nm of its oxide (Zheng et al., IEEE Transactions on Electron Devices, 2022). No measured shift was compared for Eu.", "limits": "There is no silicon channel, gate metal or fixed charge, and the layer was put at the interface by hand. The potentials have no explicit long-range electrostatics. PET-MAD's energies favour large dipoles more than r²SCAN's do, so it probably exaggerates differences between layers. The slab's free faces can set its gap. The melt's height is fixed by an assumed volume for each oxide, which the added thickness mostly repeats.", "note": "This is one small glass. Its step scatters from glass to glass by 0.6 to 1.2 V, depending on the layer, so only the mean of many is a prediction. A state's shares are of its weight inside VASP's PAW spheres, and another division would give other shares.", "zero_of_the_shifts": "The blank only adds HfO₂ to HfO₂, which should shift nothing, yet its vacuum step lies 0.26 ± 0.05 V from that of the stack with no layer, for an unknown cause. So the zero of these shifts is unsure by about that much, and those from the blank were mostly more negative than the measured ones.", "threshold_shift_of_all_cells_V": {"mean": 0.061, "standard_error": 0.088, "cells": 125, "mean_from_the_stack_with_no_layer": 0.329}, "r2SCAN": {"vacuum_step_hafnia_less_silica_eV": -1.235, "slab_gap_eV": 4.102, "highest_filled_state_shares": {"Si": 0.0, "O": 0.94, "Hf": 0.05, "Eu": 0.01, "Al": 0.0}, "lowest_empty_state_shares": {"Si": 0.0, "O": 0.13, "Hf": 0.84, "Eu": 0.03, "Al": 0.0}, "threshold_shift_V": -0.381, "largest_force_left_eV_per_angstrom": 0.103, "dopants": {"Al": {"effective_coordination_number": 4.1, "oxygen_bond_angstrom": 1.786, "share_of_its_oxygens_on_Si": 0.3, "share_of_its_oxygens_on_Hf": 0.7}, "Eu": {"effective_coordination_number": 5.67, "oxygen_bond_angstrom": 2.318, "share_of_its_oxygens_on_Si": 0.58, "share_of_its_oxygens_on_Hf": 0.67}}, "Si_O_Si_bridges": 42, "oxygens_on_one_Si": 12, "O_O_bonds": 0}, "structure_from_the_learned_potentials": {"cell_angstrom": [10.5, 10.5, 28.0], "elements": "Si O Si O O O O O O Si O O O O Si Si O Si O Si O O O O Si O Si Si O O Si O O Si Si Si O O O Si O Si O O O Si Si Si Si O O O O O O O O O O O Si Si O O Si O O Si O O O O Hf O O O O O O O O O O O Hf Hf Hf O Hf O O O O O Hf Hf O O Hf O Hf O O O Hf O O O O Hf Hf O O Hf O O O O Hf Hf O O Hf Hf O O Hf O O Hf O O O Hf Hf O O O Hf O Hf O Hf O O O Eu O Al O Al Al O O O O O O O O Al Eu Al Al", "tags": "11101010110010101110000110000110000010011010110111100110111000100001110011112122211211121222111221212222121122212221211121121112211112211221222211111111111111111111", "positions_angstrom": [[5.396, 9.6, 13.671], [6.016, 1.254, 11.2], [0.168, 7.925, 11.345], [9.895, 1.526, 6.116], [4.247, 3.358, 12.803], [2.95, 8.216, 5.394], [9.237, 8.21, 11.995], [3.954, 6.67, 8.818], [4.726, 9.6, 9.947], [6.057, 10.164, 10.76], [7.539, 0.433, 5.347], [5.524, 9.154, 5.319], [0.434, 6.316, 11.62], [8.316, 4.594, 7.759], [4.789, 3.632, 14.354], [4.426, 3.384, 8.642], [2.901, 3.318, 17.285], [7.259, 4.295, 8.924], [2.119, 2.017, 10.528], [0.412, 2.685, 6.659], [1.203, 8.597, 7.305], [1.874, 0.763, 8.283], [1.94, 2.366, 6.242], [7.351, 5.459, 10.027], [6.262, 6.349, 10.815], [10.326, 4.081, 6.094], [7.068, 9.426, 5.789], [8.041, 10.284, 8.388], [0.317, 2.795, 8.288], [6.014, 7.551, 9.731], [10.093, 2.18, 11.451], [9.375, 7.399, 7.339], [2.1, 6.208, 6.888], [9.219, 7.242, 5.722], [4.06, 9.236, 6.048], [2.875, 1.327, 7.093], [3.779, 9.979, 13.496], [3.12, 4.274, 8.313], [8.546, 5.795, 5.396], [7.179, 2.428, 11.224], [6.066, 9.409, 12.198], [1.636, 7.568, 6.115], [5.703, 8.25, 14.583], [5.764, 4.244, 8.288], [7.484, 2.915, 9.721], [4.024, 4.262, 11.414], [8.265, 1.59, 6.224], [4.706, 8.189, 9.003], [1.021, 5.028, 10.858], [4.46, 3.215, 10.26], [7.437, 10.076, 9.875], [0.289, 7.352, 5.189], [3.415, 0.221, 6.049], [6.795, 6.799, 12.23], [1.321, 8.711, 12.262], [9.588, 9.929, 8.053], [2.441, 4.587, 11.556], [6.404, 0.065, 14.538], [3.7, 4.538, 15.084], [7.849, 1.303, 7.803], [10.303, 8.498, 8.102], [2.657, 5.803, 8.362], [1.393, 5.649, 9.393], [7.112, 9.356, 7.421], [8.732, 4.411, 6.215], [4.313, 8.902, 7.599], [8.168, 8.371, 5.187], [1.08, 1.722, 9.316], [10.32, 1.168, 10.191], [0.125, 8.205, 9.709], [4.19, 2.051, 7.739], [7.878, 3.098, 5.723], [1.979, 5.58, 15.277], [0.444, 1.801, 12.793], [0.664, 6.177, 19.216], [8.923, 8.799, 17.414], [0.653, 4.406, 22.812], [7.841, 2.805, 17.608], [4.154, 4.406, 22.812], [0.654, 9.655, 22.812], [9.406, 1.996, 20.802], [4.162, 0.967, 19.174], [8.443, 7.952, 14.71], [7.654, 9.654, 22.811], [4.303, 10.009, 17.601], [2.082, 2.053, 18.695], [5.742, 7.145, 18.611], [4.156, 9.654, 22.812], [2.299, 7.267, 18.686], [5.905, 9.972, 20.992], [5.903, 1.998, 20.803], [9.406, 9.971, 20.991], [3.492, 8.813, 16.151], [6.101, 8.686, 17.347], [2.021, 8.672, 14.167], [2.404, 8.504, 22.383], [4.151, 7.214, 22.75], [4.849, 5.607, 11.207], [9.405, 3.255, 22.385], [10.465, 3.766, 11.038], [4.155, 5.839, 21.282], [7.657, 4.405, 22.813], [7.657, 7.213, 22.752], [4.156, 1.964, 22.759], [9.502, 7.115, 18.447], [2.404, 4.723, 20.994], [9.541, 6.122, 16.787], [0.514, 0.632, 18.991], [9.406, 4.719, 20.99], [5.905, 3.254, 22.386], [9.406, 8.503, 22.383], [7.805, 0.924, 19.259], [0.655, 7.213, 22.756], [4.156, 0.592, 21.286], [2.399, 7.25, 20.798], [4.1, 5.886, 19.139], [0.656, 1.964, 22.758], [0.568, 3.268, 18.992], [7.457, 9.234, 15.9], [0.001, 10.105, 16.991], [2.406, 2.002, 20.804], [0.051, 1.753, 16.792], [9.452, 2.169, 18.644], [2.405, 3.256, 22.387], [8.716, 5.697, 13.764], [4.03, 8.479, 18.885], [0.088, 2.396, 14.84], [5.906, 4.722, 20.994], [5.906, 7.247, 20.8], [6.117, 2.059, 18.694], [7.615, 6.452, 19.027], [2.516, 5.953, 17.128], [5.835, 0.788, 17.155], [7.656, 0.589, 21.285], [0.654, 5.841, 21.282], [2.722, 0.755, 17.069], [5.078, 6.276, 16.821], [7.655, 1.963, 22.754], [0.656, 0.592, 21.286], [0.563, 4.262, 14.968], [7.657, 5.838, 21.283], [9.408, 7.247, 20.8], [5.905, 8.504, 22.382], [2.406, 9.975, 20.995], [8.565, 1.851, 11.827], [6.898, 3.69, 12.169], [2.678, 1.459, 12.535], [6.301, 4.102, 14.629], [3.161, 2.098, 15.992], [8.68, 2.934, 14.401], [4.051, 4.83, 17.56], [7.757, 4.225, 13.599], [3.229, 6.999, 14.399], [5.311, 3.7, 18.056], [0.897, 8.499, 18.011], [4.721, 2.197, 15.126], [0.7, 7.079, 14.714], [8.655, 0.314, 15.964], [2.121, 2.0, 14.604], [0.84, 9.83, 15.245], [4.499, 7.451, 15.596], [7.076, 1.984, 15.645], [8.205, 7.305, 13.019], [9.543, 6.546, 15.127]]}, "structure_after_r2SCAN": {"cell_angstrom": [10.5, 10.5, 28.0], "elements": "Si O Si O O O O O O Si O O O O Si Si O Si O Si O O O O Si O Si Si O O Si O O Si Si Si O O O Si O Si O O O Si Si Si Si O O O O O O O O O O O Si Si O O Si O O Si O O O O Hf O O O O O O O O O O O Hf Hf Hf O Hf O O O O O Hf Hf O O Hf O Hf O O O Hf O O O O Hf Hf O O Hf O O O O Hf Hf O O Hf Hf O O Hf O O Hf O O O Hf Hf O O O Hf O Hf O Hf O O O Eu O Al O Al Al O O O O O O O O Al Eu Al Al", "tags": "11101010110010101110000110000110000010011010110111100110111000100001110011112122211211121222111221212222121122212221211121121112211112211221222211111111111111111111", "positions_angstrom": [[5.331, 9.666, 13.614], [5.977, 1.275, 11.181], [0.152, 7.975, 11.327], [9.895, 1.526, 6.116], [4.228, 3.515, 12.789], [2.95, 8.216, 5.394], [9.206, 8.28, 11.935], [3.954, 6.67, 8.818], [4.709, 9.591, 9.944], [6.038, 10.187, 10.736], [7.539, 0.433, 5.347], [5.524, 9.154, 5.319], [0.417, 6.363, 11.603], [8.316, 4.594, 7.759], [4.742, 3.818, 14.333], [4.426, 3.384, 8.642], [2.718, 3.462, 17.215], [7.258, 4.303, 8.919], [2.11, 2.101, 10.479], [0.412, 2.685, 6.659], [1.203, 8.597, 7.305], [1.874, 0.763, 8.283], [1.94, 2.366, 6.242], [7.352, 5.469, 10.019], [6.255, 6.385, 10.764], [10.326, 4.081, 6.094], [7.068, 9.426, 5.789], [8.041, 10.284, 8.388], [0.317, 2.795, 8.288], [6.045, 7.568, 9.656], [10.056, 2.212, 11.418], [9.375, 7.399, 7.339], [2.1, 6.208, 6.888], [9.219, 7.242, 5.722], [4.06, 9.236, 6.048], [2.875, 1.327, 7.093], [3.734, 10.061, 13.413], [3.12, 4.274, 8.313], [8.546, 5.795, 5.396], [7.149, 2.442, 11.208], [6.048, 9.434, 12.172], [1.636, 7.568, 6.115], [5.618, 8.325, 14.536], [5.764, 4.244, 8.288], [7.474, 2.918, 9.705], [3.995, 4.341, 11.372], [8.265, 1.59, 6.224], [4.7, 8.189, 8.992], [0.977, 5.066, 10.832], [4.452, 3.245, 10.267], [7.422, 10.094, 9.869], [0.289, 7.352, 5.189], [3.415, 0.221, 6.049], [6.755, 6.849, 12.184], [1.287, 8.785, 12.225], [9.588, 9.929, 8.053], [2.408, 4.635, 11.524], [6.314, 0.144, 14.48], [3.64, 4.689, 15.094], [7.849, 1.303, 7.803], [10.303, 8.498, 8.102], [2.657, 5.803, 8.362], [1.375, 5.669, 9.367], [7.112, 9.356, 7.421], [8.732, 4.411, 6.215], [4.313, 8.902, 7.599], [8.168, 8.371, 5.187], [1.074, 1.731, 9.305], [10.321, 1.174, 10.184], [0.135, 8.218, 9.692], [4.19, 2.051, 7.739], [7.878, 3.098, 5.723], [1.876, 5.704, 15.146], [0.408, 1.853, 12.756], [0.458, 6.306, 19.091], [8.766, 8.877, 17.325], [0.433, 4.538, 22.676], [7.661, 2.967, 17.554], [3.934, 4.539, 22.676], [0.434, 9.788, 22.676], [9.186, 2.129, 20.666], [3.958, 1.082, 19.064], [8.347, 8.068, 14.644], [7.434, 9.787, 22.675], [4.124, 10.141, 17.492], [1.88, 2.178, 18.574], [5.533, 7.282, 18.507], [3.936, 9.787, 22.676], [2.094, 7.376, 18.566], [5.685, 10.105, 20.856], [5.683, 2.132, 20.666], [9.186, 10.104, 20.855], [3.354, 8.961, 15.985], [5.932, 8.823, 17.276], [1.913, 8.792, 14.152], [2.184, 8.637, 22.247], [3.931, 7.347, 22.614], [4.824, 5.676, 11.144], [9.185, 3.388, 22.248], [10.417, 3.804, 11.005], [3.935, 5.972, 21.146], [7.437, 4.538, 22.676], [7.437, 7.346, 22.616], [3.936, 2.098, 22.623], [9.285, 7.204, 18.347], [2.184, 4.856, 20.858], [9.332, 6.205, 16.708], [0.319, 0.746, 18.862], [9.186, 4.852, 20.854], [5.685, 3.387, 22.249], [9.186, 8.636, 22.247], [7.589, 1.045, 19.134], [0.435, 7.346, 22.62], [3.936, 0.725, 21.15], [2.179, 7.383, 20.662], [3.894, 6.01, 19.017], [0.436, 2.097, 22.622], [0.365, 3.368, 18.885], [7.322, 9.306, 15.851], [-0.162, 10.223, 16.89], [2.186, 2.135, 20.668], [-0.106, 1.879, 16.673], [9.258, 2.277, 18.533], [2.185, 3.389, 22.251], [8.677, 5.819, 13.683], [3.815, 8.596, 18.74], [0.044, 2.523, 14.74], [5.686, 4.855, 20.858], [5.686, 7.38, 20.664], [5.916, 2.202, 18.586], [7.402, 6.573, 18.914], [2.341, 6.095, 16.998], [5.628, 0.923, 17.072], [7.436, 0.722, 21.149], [0.434, 5.974, 21.146], [2.574, 0.898, 16.96], [4.91, 6.423, 16.73], [7.435, 2.096, 22.618], [0.436, 0.724, 21.149], [0.477, 4.403, 14.812], [7.437, 5.971, 21.147], [9.188, 7.38, 20.664], [5.685, 8.637, 22.246], [2.186, 10.108, 20.859], [8.532, 1.846, 11.791], [6.868, 3.713, 12.138], [2.7, 1.548, 12.511], [6.254, 4.298, 14.556], [3.092, 2.261, 15.941], [8.646, 3.058, 14.307], [3.876, 4.972, 17.424], [7.717, 4.354, 13.529], [3.116, 7.105, 14.275], [5.127, 3.83, 17.916], [0.749, 8.623, 17.858], [4.65, 2.363, 15.065], [0.601, 7.237, 14.707], [8.505, 0.397, 15.957], [2.071, 2.193, 14.55], [0.714, 10.006, 15.15], [4.355, 7.565, 15.491], [6.997, 2.107, 15.558], [8.147, 7.419, 12.96], [9.446, 6.66, 15.067]]}, "run_times": ["melt and quench of 2 cells with the learned potential PET-MAD, 64 runs (164 atoms): 3,118 to 6,490 s each on 4 vCPUs (AMD EPYC).", "r²SCAN relaxation in VASP, 128 runs (164 atoms): 824 to 10,440 s each on 16 vCPUs (AMD EPYC, Intel Xeon).", "HSE06 single point in VASP, 4 runs (164 atoms): 1,146 to 2,116 s each on 16 vCPUs (AMD EPYC)."]}